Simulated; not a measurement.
{"formula": "LiTaO2", "space_group": "P6_3/mmc", "property": "orbital make-up of the electronic states", "method": {"name": "r²SCAN, with Löwdin's projections of the states", "program": "our DFT code", "known_error": "In our tests on 61 crystals, our DFT code and VASP agreed within 0.05 eV on a centre and 1 point on a share nine times in ten, but another choice of orbitals often changes a share by 10 to 60% of itself, and typically moves a centre by 0.1 eV, or by 0.3 for an early metal's d and 0.7 for a metal's p."}, "notes": ["Our DFT code projects the states on free atoms' orbitals, made orthogonal by Löwdin's method, and our own script averages over energy, so counts and shares are approximate.", "A shell's centre is the mean energy of the middle 80% of its filled states, over all its element's atoms, and its marks are the means around their 10% and 90% points. Its count includes its share of the bonds, so a formally empty shell has one too.", "What a shell has below the lowest energy that is counted, as in the 2s bands of N, O and F, is left out, so its count can be short.", "Energies are from the valence-band top, and states are counted down to −12 eV. A shell may have gaps between its marks, so its centre is a mean and needn't be a level. Weight in a distant band can pull a mark far out, and the centre too.", "The shares of the highest filled and the lowest empty state are means over any states that are degenerate with them. Those within 0.3 eV can differ, since a flatter band nearby can outweigh that state.", "The rest of the states lies in shells that aren't named, such as most elements' outer s, or in no orbital, as between the atoms. Most metals' empty p shells aren't projected on, so their neighbours' counts and shares take in part of that weight.", "These states are calculated without spin–orbit coupling, which would split Ta 5d.", "The remaining notes are on the crystal's structure and ground state.", "The gap in r²SCAN is typically 20 to 30% too narrow, by our tests.", "With spin–orbit coupling a gap in r²SCAN is usually too narrow, so it needn't be nearer the real one than the gap without."], "values": {"filled_shells": {"Ta 5d": {"electrons_per_atom": 3.2, "centre_eV": -4.04, "lower_mark_eV": -8.0, "upper_mark_eV": -0.9}, "O 2p": {"electrons_per_atom": 5.0, "centre_eV": -6.05, "lower_mark_eV": -7.9, "upper_mark_eV": -4.5}}, "shares_within_0.3_eV_of_the_valence_band_top_percent": {"Ta 5d": 59, "O 2p": 36, "the rest": 5}, "shares_within_0.3_eV_of_the_conduction_band_bottom_percent": {"Ta 5d": 70, "O 2p": 25, "the rest": 5}, "shares_of_the_highest_filled_state_percent": {"Ta 5d": 57, "O 2p": 39, "the rest": 4}, "shares_of_the_lowest_empty_state_percent": {"Ta 5d": 72, "O 2p": 27, "the rest": 1}}, "structure": {"cell": {"a": 2.891, "c": 10.481}, "sites": [["Li", "2a", 0, 0, 0], ["Ta", "2c", "1/3", "2/3", 0.25], ["O", "4f", "1/3", "2/3", 0.6227]], "relaxed_in": "r²SCAN", "starting_structure": "a calculated one from the Alexandria database"}, "ground_state": {"method": "r²SCAN", "program": "our DFT code", "energy_above_hull_meV_per_atom": 0, "magnetic_order": "none"}, "run_times": {"this_property": ["Our DFT code, r²SCAN single point with density of states (8 atoms, 300 k-points, 2,904-point k-mesh for the density of states): 11 s on 4 vCPUs (AMD EPYC)."]}}